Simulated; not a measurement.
{"formula": "AgGaTe2", "space_group": "I-42d", "property": "sound speeds, the Debye temperature, and rough estimates of the thermal conductivity", "method": {"name": "Christoffel's equation for sound, starting from the crystal as relaxed in SCAN", "program": "VASP 6.6.1", "run_in": "SCAN", "by_quantity": ["Debye temperature, longitudinal speed of sound, transverse speed of sound: SCAN, from the elastic constants"], "in_general": "The elastic constants, from strained cells in the ground state's own method, give the speeds and the Debye temperature. Cahill's model gives the conductivity of a glass, and Slack's formula a rough one for the crystal, with no scattering calculated and the anharmonicity guessed from Poisson's ratio. In our test on 51 measured crystals, with r²SCAN's elastic constants, Slack's was typically off by a factor of 2.6, either way. The ground state's own program gives the stresses. Our own scripts fit the elastic constants to them, and apply the published formulas."}, "structure": {"cell": {"a": 6.321, "c": 12.09}, "sites": [["Ag", "4a", 0, 0, 0], ["Ga", "4b", 0, 0, 0.5], ["Te", "8d", 0.266, 0.25, 0.125]], "relaxed_in": "SCAN", "starting_structure": "a measured one from the Crystallography Open Database"}, "values": {"longitudinal_sound_speed_of_a_polycrystal_in_km/s": 3.4, "shear_sound_speed_of_a_polycrystal_in_km/s": 1.72, "Debye_mean_of_the_sound_speeds_in_km/s": 1.91, "highest_sound_speed_in_any_direction_in_km/s": 3.63, "lowest_sound_speed_in_any_direction_in_km/s": 1.31, "acoustic_impedance_of_a_polycrystal_in_MRayl": 20.3, "Debye_temperature_from_the_elastic_constants_in_K": 182, "least_lattice_thermal_conductivity_at_300_K_by_Cahill's_model_in_W/(m_K)": 0.38, "lattice_thermal_conductivity_at_300_K_by_Slack's_formula_in_W/(m_K)": 1.3}, "notes_on_the_results": {"notes": ["Sound, from the elastic constants by VASP's SCAN: in a polycrystal 3.40 km/s lengthwise and 1.72 in shear, from a bulk modulus of 45.5 GPa, a shear modulus of 17.6 GPa and a density of 5.95 g/cm³. Its acoustic impedance is 20.3 MRayl.", "The three waves' speeds in km/s are 3.20, 2.10 and 2.00 along a; 3.10, 2.00 and 2.00 along c. Over all directions they range from 1.31 to 3.63.", "Debye temperature: 182 K, from a mean speed of 1.91 km/s, which is over the single crystal's directions and weights the slowest waves most.", "Cahill's model gives 0.38 W/(m K) at 300 K for the conductivity that its lattice would have as a glass, which is roughly the least that it could have.", "Slack's formula gives 1.3 W/(m K) at 300 K, for 8 atoms in the primitive cell and a Grüneisen parameter of 1.97, which is only guessed from Poisson's ratio, 0.33. No scattering of phonons was calculated."]}, "run_times": {"this_calculation": ["The learned potential PET-OMat, finite-difference Hessian to precondition DFT's relaxation, 5 runs (8 atoms): 9 to 10 s each on 4 vCPUs, summing to 46 s.", "VASP, SCAN relaxation in a fixed cell for the elastic constants, 4 runs (8 atoms, 11×11×11 k-mesh): from 28 min (3 steps) to 2.0 h (8 steps) on 32 vCPUs, summing to 4.8 h.", "VASP, SCAN relaxation in a fixed cell for the elastic constants (8 atoms, 11×11×11 k-mesh, 2 steps): 23 min on 16 vCPUs (AMD EPYC).", "VASP, SCAN single point for the elastic constants (8 atoms, 11×11×11 k-mesh): 17 min on 16 vCPUs (AMD EPYC).", "Together these used 163 vCPU-hours."]}}